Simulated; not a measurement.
{"material": "amorphous SiO₂/largely crystalline HfO₂ with an oxide layer of Sm", "family": "dipole layers between amorphous silica and largely crystalline hafnia", "design": {"dopant": "Sm", "codopant": null, "share": 50}, "added_cations_1e14_per_cm2": {"Sm": 7.26}, "method": "Learned potentials made this structure. NEP89 quenched the two films, and PET-MAD relaxed them, and then, with every mass set to 25 u, melted the middle of the stack at 5000 K, held it at 3200 K for 4.5 ps, cooled it to 1400 K in 9 ps and then to 100 K, and relaxed it. r²SCAN in our DFT code at 500 eV (PAW, Γ point, dipole correction) then relaxed it for up to 12 steps, towards 0.12 eV/Å. Atoms tagged 0 stayed where the potentials put them, and those tagged 2 moved as one body. The undoped stacks' and crystalline oxides' values were calculated beforehand in our DFT code, with the same PAW files. A threshold shift is the vacuum step of a blank, which is the same stack with a layer of HfO₂, less this stack's. The learned potential is poor for open 4f shells, so it melted Y in place of Sm, and only the DFT relaxation tells the two apart. There Sm is trivalent, with its 4f electrons held in the core, so their levels are left out of the gap.", "check_against_measurements": "This method missed its check: for six elements, differences between mean shifts were 0.32 V off, where 0.25 was allowed and predicting no change gives 0.44. That supports a large change's direction, and not its size. The other quantities are unchecked. No measured shift was compared for Sm.", "limits": "There is no silicon channel, gate metal or fixed charge, and the layer was put at the interface by hand. The potentials have no explicit long-range electrostatics. PET-MAD's energies favour large dipoles more than r²SCAN's do, so it probably exaggerates differences between layers. The slab's free faces can set its gap. The melt's height is fixed by an assumed volume for each oxide, which the added thickness mostly repeats.", "note": "This is one small glass. Its step scatters from glass to glass by 0.6 to 1.2 V, depending on the layer, so only the mean of many is a prediction. A state's shares are as our DFT code divides it among the atoms, and another division would give other shares.", "caution": "Some of these results are doubtful; see the notes after them.", "zero_of_the_shifts": "The blank only adds HfO₂ to HfO₂, which should shift nothing, yet its vacuum step lies 0.26 ± 0.05 V from that of the stack with no layer, for an unknown cause. So the zero of these shifts is unsure by about that much, and those from the blank were mostly more negative than the measured ones.", "threshold_shift_of_all_cells_V": {"mean": -0.612, "standard_error": 0.08, "cells": 127, "mean_from_the_stack_with_no_layer": -0.344}, "r2SCAN": {"vacuum_step_hafnia_less_silica_eV": -0.297, "slab_gap_eV": 4.305, "highest_filled_state_shares": {"O": 0.95, "Si": 0.0, "Hf": 0.04, "Sm": 0.01}, "lowest_empty_state_shares": {"O": 0.68, "Si": 0.17, "Hf": 0.03, "Sm": 0.12}, "threshold_shift_V": -1.131, "largest_force_left_eV_per_angstrom": 0.331, "dopants": {"Sm": {"effective_coordination_number": 5.25, "oxygen_bond_angstrom": 2.334, "share_of_its_oxygens_on_Si": 0.5, "share_of_its_oxygens_on_Hf": 0.5}}, "Si_O_Si_bridges": 42, "oxygens_on_one_Si": 12, "O_O_bonds": 0}, "structure_from_the_learned_potentials": {"cell_angstrom": [10.5, 10.5, 29.0], "elements": "O Si Si Si O O O Si O O O Si Si O Si O Si Si Si O Si O O Si O O O Si Si O O O O O Si O O Si O O Si O O O O Si O O Si O O O O Si O Si O O O Si Si O O Si O O O O O O O O O O O O O O O Hf O O O Hf O O O Hf O O Hf O Hf O O O O Hf O O O Hf O O Hf O O Hf Hf Hf O O O Hf O Hf O O O O O Hf Hf Hf Hf O O O Hf Hf O O Hf O O O Hf Hf Hf O Hf O O O O O Sm Sm O Sm Sm Sm O O Sm O O O O O O Sm O Sm", "tags": "00111100000110111001000110100110001110100111110011010100111110001101111012212111111212121221211121122221122121122121221212122111122212221121222111111111111111111111", "positions_angstrom": [[3.377, 3.662, 5.742], [4.443, 4.417, 6.726], [7.356, 6.808, 8.737], [3.814, 0.445, 12.242], [10.034, 6.41, 11.561], [0.588, 8.818, 12.138], [4.053, 10.207, 8.191], [3.452, 9.07, 7.188], [10.32, 10.194, 5.556], [0.429, 7.787, 6.839], [9.6, 4.135, 7.054], [1.975, 8.5, 12.94], [4.885, 9.754, 9.644], [0.727, 4.237, 5.098], [4.667, 4.69, 12.327], [4.572, 0.324, 10.808], [10.237, 7.936, 11.031], [1.226, 7.245, 8.187], [0.24, 4.218, 8.172], [7.694, 3.219, 12.175], [5.361, 7.169, 6.67], [0.87, 9.965, 8.011], [9.397, 2.346, 5.065], [7.043, 3.374, 13.63], [0.77, 1.277, 9.876], [4.699, 8.564, 6.284], [9.985, 2.158, 14.557], [9.644, 3.925, 5.467], [10.428, 0.563, 8.686], [8.802, 8.722, 10.965], [8.999, 0.096, 9.251], [4.219, 6.012, 6.603], [7.773, 5.666, 7.698], [6.551, 6.678, 5.678], [1.535, 2.173, 10.965], [4.874, 3.918, 10.851], [10.145, 3.956, 9.641], [0.819, 9.331, 6.51], [3.14, 4.627, 12.723], [2.749, 7.837, 8.026], [1.814, 3.294, 5.945], [8.317, 8.115, 8.551], [4.728, 0.99, 13.435], [3.178, 9.549, 12.752], [6.115, 9.792, 15.033], [3.893, 7.007, 11.054], [6.019, 4.172, 6.333], [0.948, 5.666, 8.284], [8.101, 9.32, 9.614], [6.521, 9.72, 9.594], [9.992, 1.498, 7.432], [6.81, 1.956, 14.551], [1.41, 1.772, 5.534], [3.711, 4.235, 9.778], [2.364, 9.515, 6.06], [7.235, 5.285, 6.188], [2.552, 7.222, 12.023], [2.328, 3.439, 10.229], [0.608, 7.827, 9.63], [0.605, 3.055, 13.843], [5.603, 0.804, 14.83], [4.112, 3.984, 8.251], [5.928, 7.349, 8.198], [10.37, 1.303, 5.851], [7.348, 6.164, 10.179], [0.586, 2.907, 12.09], [1.483, 3.366, 7.543], [3.484, 9.397, 18.025], [4.333, 8.328, 10.264], [4.769, 1.228, 16.176], [3.262, 5.819, 10.06], [8.346, 4.826, 5.072], [3.396, 1.497, 18.408], [3.448, 5.382, 22.118], [10.447, 0.131, 22.115], [8.504, 1.468, 20.281], [6.947, 7.909, 21.927], [6.846, 4.326, 18.171], [1.733, 6.131, 16.465], [3.437, 8.186, 19.84], [5.262, 6.783, 20.148], [1.731, 1.513, 20.272], [5.17, 9.364, 19.969], [10.448, 3.908, 23.503], [1.695, 9.257, 20.004], [8.696, 2.614, 23.875], [8.873, 3.928, 19.753], [1.698, 1.244, 22.397], [2.027, 2.748, 14.478], [5.197, 7.866, 23.883], [3.448, 3.906, 23.5], [1.699, 8.254, 14.507], [5.199, 1.243, 22.397], [10.423, 6.452, 18.42], [1.688, 6.765, 20.252], [9.244, 4.7, 16.827], [3.446, 2.655, 21.914], [8.6, 0.271, 18.569], [5.233, 1.525, 20.185], [1.701, 5.054, 23.934], [3.448, 0.128, 22.111], [8.698, 6.5, 22.414], [1.697, 2.614, 23.868], [10.374, 1.294, 18.543], [1.761, 5.405, 18.438], [8.698, 10.311, 23.931], [10.448, 5.384, 22.122], [6.928, 8.184, 19.818], [10.447, 9.163, 23.51], [1.644, 0.188, 18.538], [3.384, 6.773, 18.393], [5.198, 2.613, 23.869], [10.44, 2.659, 21.916], [8.581, 5.483, 18.528], [5.198, 5.053, 23.933], [10.472, 8.01, 19.761], [10.439, 7.91, 21.928], [8.695, 7.868, 23.889], [8.714, 9.22, 19.887], [6.946, 2.657, 21.915], [6.928, 1.576, 18.229], [8.697, 1.247, 22.4], [6.934, 2.913, 19.783], [5.2, 6.495, 22.411], [6.949, 3.906, 23.502], [8.653, 6.743, 20.291], [5.193, 4.098, 20.022], [0.086, 9.256, 17.997], [5.152, 0.326, 18.456], [3.448, 9.162, 23.506], [6.95, 5.382, 22.119], [1.699, 10.309, 23.928], [0.187, 2.876, 19.751], [5.197, 10.309, 23.929], [1.695, 7.867, 23.881], [8.7, 5.055, 23.935], [5.219, 5.592, 18.388], [3.502, 2.991, 19.835], [6.948, 9.161, 23.509], [1.829, 4.127, 20.162], [1.698, 6.496, 22.411], [6.949, 0.129, 22.115], [3.445, 7.907, 21.926], [1.001, 3.558, 17.912], [6.816, 9.5, 18.071], [7.932, 4.239, 14.633], [10.389, 9.818, 15.816], [8.6, 4.689, 10.983], [8.754, 0.439, 16.535], [10.272, 6.019, 15.49], [1.372, 5.13, 11.772], [3.216, 7.722, 16.363], [5.019, 6.286, 11.963], [9.104, 7.895, 15.632], [6.982, 8.216, 16.234], [0.334, 4.694, 13.761], [1.638, 0.494, 16.525], [5.579, 4.071, 13.467], [5.166, 6.834, 16.492], [2.556, 1.369, 11.871], [3.623, 4.235, 17.996], [2.783, 2.428, 16.403], [7.1, 6.899, 18.219], [8.518, 2.7, 16.063]]}, "structure_after_r2SCAN": {"cell_angstrom": [10.5, 10.5, 29.0], "elements": "O Si Si Si O O O Si O O O Si Si O Si O Si Si Si O Si O O Si O O O Si Si O O O O O Si O O Si O O Si O O O O Si O O Si O O O O Si O Si O O O Si Si O O Si O O O O O O O O O O O O O O O Hf O O O Hf O O O Hf O O Hf O Hf O O O O Hf O O O Hf O O Hf O O Hf Hf Hf O O O Hf O Hf O O O O O Hf Hf Hf Hf O O O Hf Hf O O Hf O O O Hf Hf Hf O Hf O O O O O Sm Sm O Sm Sm Sm O O Sm O O O O O O Sm O Sm", "tags": "00111100000110111001000110100110001110100111110011010100111110001101111012212111111212121221211121122221122121122121221212122111122212221121222111111111111111111111", "positions_angstrom": [[3.377, 3.662, 5.742], [4.443, 4.417, 6.726], [7.36, 6.782, 8.764], [3.832, 0.562, 12.104], [10.03, 6.646, 11.751], [0.673, 9.077, 11.935], [4.053, 10.207, 8.191], [3.452, 9.07, 7.188], [10.32, 10.194, 5.556], [0.429, 7.787, 6.839], [9.6, 4.135, 7.054], [2.047, 8.639, 12.696], [4.92, 9.809, 9.597], [0.727, 4.237, 5.098], [4.59, 4.729, 12.304], [4.615, 0.44, 10.7], [10.216, 8.07, 11.03], [1.226, 7.245, 8.187], [0.24, 4.218, 8.172], [7.246, 2.901, 11.63], [5.361, 7.169, 6.67], [0.87, 9.965, 8.011], [9.397, 2.346, 5.065], [6.899, 3.152, 13.166], [0.781, 1.297, 9.815], [4.699, 8.564, 6.284], [10.12, 2.17, 14.372], [9.644, 3.925, 5.467], [10.428, 0.563, 8.686], [8.773, 8.82, 10.962], [9.0, 0.107, 9.218], [4.219, 6.012, 6.603], [7.773, 5.666, 7.698], [6.551, 6.678, 5.678], [1.524, 2.229, 10.862], [4.819, 3.93, 10.86], [10.161, 4.056, 9.67], [0.819, 9.331, 6.51], [3.052, 4.82, 12.625], [2.749, 7.837, 8.026], [1.814, 3.294, 5.945], [8.309, 8.103, 8.568], [4.675, 1.174, 13.305], [3.307, 9.624, 12.595], [5.865, 9.753, 14.731], [3.962, 7.044, 10.967], [6.019, 4.172, 6.333], [0.948, 5.666, 8.284], [8.09, 9.346, 9.581], [6.538, 9.785, 9.518], [9.992, 1.498, 7.432], [6.909, 1.838, 14.187], [1.41, 1.772, 5.534], [3.725, 4.262, 9.751], [2.364, 9.515, 6.06], [7.235, 5.285, 6.188], [2.568, 7.346, 11.811], [2.335, 3.463, 10.12], [0.57, 7.784, 9.628], [0.652, 3.152, 13.626], [5.639, 0.834, 14.588], [4.112, 3.984, 8.251], [5.928, 7.349, 8.198], [10.37, 1.303, 5.851], [7.411, 6.142, 10.208], [0.517, 2.94, 11.918], [1.483, 3.366, 7.543], [3.856, 9.724, 17.64], [4.431, 8.378, 10.229], [5.096, 1.424, 15.979], [3.34, 5.868, 9.955], [8.346, 4.826, 5.072], [3.71, 1.818, 18.057], [3.822, 5.652, 21.664], [10.821, 0.402, 21.661], [8.922, 1.756, 19.825], [7.321, 8.18, 21.473], [7.222, 4.588, 17.669], [2.31, 6.333, 16.029], [3.808, 8.491, 19.411], [5.65, 7.066, 19.71], [1.992, 1.753, 19.819], [5.512, 9.655, 19.602], [10.822, 4.178, 23.049], [2.039, 9.513, 19.544], [9.07, 2.885, 23.421], [9.252, 4.216, 19.234], [2.072, 1.515, 21.943], [2.12, 2.856, 14.117], [5.571, 8.137, 23.429], [3.822, 4.177, 23.046], [1.785, 8.354, 14.242], [5.574, 1.514, 21.943], [10.798, 6.786, 17.818], [2.024, 7.027, 19.775], [9.409, 5.078, 16.202], [3.82, 2.926, 21.46], [9.008, 0.508, 18.156], [5.623, 1.828, 19.751], [2.076, 5.325, 23.48], [3.822, 0.399, 21.658], [9.072, 6.77, 21.96], [2.071, 2.884, 23.414], [10.694, 1.674, 17.939], [2.172, 5.734, 18.011], [9.072, 10.581, 23.477], [10.823, 5.654, 21.668], [7.27, 8.48, 19.407], [10.821, 9.434, 23.056], [1.972, 0.468, 18.108], [3.806, 7.103, 17.961], [5.572, 2.884, 23.415], [10.814, 2.93, 21.462], [8.968, 5.774, 18.02], [5.572, 5.324, 23.479], [10.804, 8.288, 19.307], [10.813, 8.181, 21.474], [9.069, 8.138, 23.435], [9.055, 9.495, 19.52], [7.32, 2.928, 21.461], [7.312, 1.906, 17.778], [9.071, 1.518, 21.946], [7.332, 3.205, 19.338], [5.574, 6.766, 21.957], [7.323, 4.177, 23.048], [9.083, 6.993, 19.819], [5.615, 4.392, 19.59], [0.313, 9.642, 17.64], [5.49, 0.629, 18.066], [3.822, 9.433, 23.052], [7.324, 5.653, 21.665], [2.073, 10.58, 23.474], [0.547, 3.157, 19.281], [5.571, 10.58, 23.475], [2.069, 8.138, 23.427], [9.074, 5.326, 23.481], [5.614, 5.896, 17.931], [3.915, 3.317, 19.426], [7.322, 9.432, 23.055], [2.203, 4.39, 19.694], [2.072, 6.767, 21.957], [7.323, 0.4, 21.661], [3.82, 8.178, 21.472], [1.327, 3.94, 17.431], [7.139, 9.802, 17.733], [8.037, 4.128, 13.765], [10.668, 10.37, 15.215], [8.571, 4.621, 11.299], [8.835, 0.57, 16.113], [10.786, 6.466, 15.108], [1.3, 5.269, 11.434], [3.741, 8.081, 15.867], [5.031, 6.313, 11.94], [9.492, 8.308, 15.126], [7.417, 8.525, 15.832], [0.305, 4.753, 13.501], [2.056, 0.734, 16.122], [5.471, 3.968, 13.399], [5.615, 6.949, 16.083], [2.53, 1.412, 11.764], [4.009, 4.547, 17.606], [3.078, 2.843, 16.034], [7.508, 7.199, 17.801], [8.483, 2.997, 15.769]]}, "notes_on_the_results": {"known_limit": "Where our DFT code holds a lanthanide's 4f shell in the core, it uses pslibrary's PAW files with an added f projector. That projector was set by agreement with VASP, so a repeat in VASP isn't wholly independent. "}, "run_times": ["melt and quench of 2 cells with the learned potential PET-MAD, 64 runs (164 atoms): 2,172 to 5,386 s each on 4 vCPUs (AMD EPYC, Intel Xeon).", "r²SCAN relaxation in our DFT code, 128 runs (164 atoms): 154 to 1,190 s each on 16 vCPUs (AMD EPYC, Intel Xeon).", "HSE06 single point in our DFT code, 4 runs (164 atoms): 457 to 624 s each on 16 vCPUs (AMD EPYC)."]}